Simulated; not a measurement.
{"formula": "Sc4SiSe2S", "space_group": "P2/m", "property": "barrier to an atom's migration", "of": {"atom": "S", "mechanism": "vacancy", "path": "the easiest"}, "method": {"name": "r²SCAN in a supercell, on paths from nudged elastic bands in the learned potential PET-MAD", "program": "The DFT code, with UPET 0.3.1 and ASE 3.30 for the paths", "known_error": ""}, "notes": ["The barrier is the least energy, above the lowest form of one isolated vacancy, at which the hops that were found join into an endless path. The energy to make the vacancy, its binding to other defects, and zero-point motion are left out.", "The supercell has 64 atoms and repeats every 10.8 Å, with the crystal's lattice held. The vacancy is neutral, since the crystal is a metal.", "The potential's own figures and the size corrections come from structures that the learned potential PET-MAD relaxed and DFT didn't. The potential was trained on r²SCAN.", "Each energy has its own size correction, for the strain between the defect and its periodic copies, which the potential finds in a cell of 320 atoms.", "The search follows a limited number of forms and hops, and can miss a lower path.", "Fixed settings of the search for hops, unless a run says otherwise: BFGS relaxes the defect's forms to 0.015 eV/Å or for 150 steps, whichever comes first. Each hop is first relaxed halfway along, in up to 5 of the roomiest ways past the atoms in between. Only hops that may bear on a barrier, and a few more, get a band, by one of those ways. Another way gets one only if its middle lies below that band's top, so a lower way can be missed. A band starts with 5 to 9 images between its ends, and has springs of 1 eV/Å² and the improved tangent. FIRE moves it to 0.3 eV/Å or for 25 steps, and then, with its top image climbing and looser limits for the others, to 0.04 eV/Å or for 80 steps. A band that passes a resting place is split there. A top image that hasn't settled is then moved on its own, by BFGS. A hop is given up if its ends relax to other places, if over 0.12 eV/Å is left on its top image, or if an atom jumps over 2.2 Å between images. In a larger cell BFGS relaxes each form and saddle to 0.01 eV/Å or for 110 steps, with a saddle kept from moving along its unstable mode, or along its band if none is found. It counts as lost there if its fastest atom's distance to one of its 4 nearest neighbours changes by over 0.3 Å. Any band still running 120 minutes into the search is stopped, and so is any relaxation at 180 minutes.", "Fixed settings of the denser bands in PET-MAD: up to 12 hops that still have no saddle, and may decide the easiest path or the barrier that was asked for, get such bands from two starts, and keep the lower. Those have 7 to 35 images between their ends, whatever number the run has set, and springs of 5 eV/Å². FIRE moves them whole for up to 250 steps, and only then do their top images climb, by BFGS. They are given up 220 minutes into the search, and in this potential the search's other two limits on time are 180 minutes longer than usual.", "Fixed settings of DFT's correction of a hop: it takes up to 10 quasi-Newton steps, which start from the potential's force constants and move no atom over 0.2 Å. They end once the next is predicted to change the energy by under 0.02 eV, or 0.06 after the last that is allowed, and that change is added. A saddle whose first forces reach 0.15 eV/Å (rms) is also tested by a step off it, if any step is left."], "structure": {"cell": {"a": 6.604, "b": 3.803, "c": 6.686, "beta": 109.2}, "sites": [["Sc", "2m", 0.2534, 0, 0.7715], ["Sc", "2n", 0.2416, 0.5, 0.2325], ["Si", "1a", 0, 0, 0], ["Se", "1f", 0, 0.5, 0.5], ["Se", "1g", 0.5, 0, 0.5], ["S", "1e", 0.5, 0.5, 0]], "relaxed_in": "r²SCAN", "starting_structure": "a calculated one from the Alexandria database"}, "values": {"barrier_eV": 3.01, "path_crosses_the_crystal": "along b", "hops_calculated_in_DFT": [{"between": "two S sites", "length_Å": 3.8, "direction": "along b", "saddle_above_the_lowest_form_eV": 3.01}], "neighbours_of_the_moving_atom": {"at_the_limiting_saddle": "2 Sc at 2.34 Å, 4 more Sc at 2.99 to 3.20 Å and 2 Si at 3.30 to 3.41 Å", "nearest_other_atom_there": "Se at 3.37 Å", "nearest_Sc_there_had_they_not_moved": "1.83 Å", "nearest_Sc_when_it_is_on_its_lattice_site": "6 at 2.65 Å"}, "size_correction_in_the_barrier_eV": -0.07, "by_the_learned_potential_alone": {"barrier_eV": 2.8, "energies_along_the_limiting_hop_without_size_correction_eV": [0.0, 0.45, 1.59, 2.51, 2.87, 2.51, 1.55, 0.44, 0.0], "limiting_hop_bows_by_Å": 0.0}}, "ground_state": {"method": "r²SCAN", "program": "dft", "energy_above_hull_meV_per_atom": 13, "magnetic_order": "none"}, "notes_on_the_results": {"notes": ["On the potential's vacancy and saddle, r²SCAN found forces of 0.11 eV/Å (rms). Relaxing them in r²SCAN moved atoms by up to 0.10 Å. That took 1 step for the vacancy and 1 step for the saddle.", "No barrier is given for all three directions, since S's sites don't join up in all three directions by hops of up to 6.3 Å, the longest that the search follows.", "In the supercell the potential has 2.87 eV for the saddle that limits its own easiest path, and on the same structures, with no atom moved, a second potential, PET-OMat, has 2.67 eV."]}, "run_times": {"this_property": ["The learned potential PET-MAD, relaxations and nudged elastic bands for a vacancy's hops, then single points of the smaller cell in PET-OMat (63 atoms, at least 1 path, minima and saddles relaxed again with 319 atoms): 94 s on 16 vCPUs (AMD EPYC).", "The learned potential PET-MAD, finite-difference Hessian to precondition DFT's steps, 2 runs (63 atoms): 51 to 53 s each on 4 vCPUs (AMD EPYC).", "r²SCAN single point, 4 runs (63 atoms, 45 k-points): 48 to 93 s each on 16 vCPUs, summing to 4.3 min.", "Together these used 1.7 vCPU-hours."]}}